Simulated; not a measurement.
{"formula": "ScCo4Sn2Ge4", "space_group": "I-42m", "property": "orbital make-up of the electronic states", "method": {"name": "r²SCAN, with Löwdin's projections of the states", "program": "our DFT code", "known_error": "In our tests on 61 crystals, our DFT code and VASP agreed within 0.05 eV on a centre and 1 point on a share nine times in ten, but another choice of orbitals often changes a share by 10 to 60% of itself, and typically moves a centre by 0.1 eV, or by 0.3 for an early metal's d and 0.7 for a metal's p."}, "notes": ["Our DFT code projects the states on free atoms' orbitals, made orthogonal by Löwdin's method, and our own script averages over energy, so counts and shares are approximate.", "A shell's centre is the mean energy of the middle 80% of its filled states, over all its element's atoms, and its marks are the means around their 10% and 90% points. Its count includes its share of the bonds, so a formally empty shell has one too.", "Energies are from the Fermi level, and states are counted down to −12 eV, or −17 for Sc 3d, Sn 5s, Sn 5p, Ge 4s and Ge 4p. A shell may have gaps between its marks, so its centre is a mean and needn't be a level. Weight in a distant band can pull a mark far out, and the centre too.", "Densities of states are of both spins, and are converged to about 5%, except beside narrow peaks and in dips. Those at the Fermi level are averaged over about 0.1 eV, so beside a steep edge they take in its tail.", "The rest of the states lies in shells that aren't named, such as most elements' outer s, or in no orbital, as between the atoms. Most metals' empty p shells aren't projected on, so their neighbours' counts and shares take in part of that weight.", "The d shell of Sc is wide enough to take in part of the neighbours' states, so its weight in the filled states and at the Fermi level can be too high.", "These states are calculated without spin–orbit coupling, which would split Sn 5p.", "The remaining notes are on the crystal's structure and ground state.", "r²SCAN puts the magnetic metals Cr, Fe and Co too low in energy beside many of their compounds, so one that has been made can seem unstable, most of all where that element is among its competing phases. r²SCAN puts grey tin, the reference for Sn, about 0.1 eV per atom too far below white tin, the metal (against the real difference in Mehl et al., arXiv:2010.07168). So a metal's formation energy can be about 0.1 eV too high for each Sn atom, as our fit to measured intermetallics also finds, with a wide scatter. That changes its energy above the hull only where elemental Sn is a competing phase."], "values": {"filled_shells": {"Sc 3d": {"electrons_per_atom": 1.8, "centre_eV": -2.58, "lower_mark_eV": -7.1, "upper_mark_eV": -0.6}, "Co 3d": {"electrons_per_atom": 8.1, "centre_eV": -2.16, "lower_mark_eV": -4.1, "upper_mark_eV": -1.1}, "Sn 5s": {"electrons_per_atom": 1.4, "centre_eV": -8.19, "lower_mark_eV": -11.3, "upper_mark_eV": -3.4}, "Sn 5p": {"electrons_per_atom": 2.6, "centre_eV": -4.32, "lower_mark_eV": -9.6, "upper_mark_eV": -1.3}, "Ge 4s": {"electrons_per_atom": 1.5, "centre_eV": -9.22, "lower_mark_eV": -11.6, "upper_mark_eV": -4.6}, "Ge 4p": {"electrons_per_atom": 2.8, "centre_eV": -3.98, "lower_mark_eV": -7.9, "upper_mark_eV": -1.6}}, "states_at_the_fermi_level_per_eV_per_atom": 0.44, "mean_states_per_eV_per_atom_in_ranges_from_the_fermi_level": {"−1.5 to 0 eV": 0.6, "−0.3 to 0 eV": 0.35, "0 to 0.3 eV": 0.58, "0 to 1.5 eV": 0.63}, "shares_at_the_fermi_level_percent": {"Co 3d": 57, "Ge 4p": 15, "Sc 3d": 13, "Sn 5p": 9, "Ge 4s": 3, "Sn 5s": 1, "the rest": 3}, "states_at_the_fermi_level_per_eV_per_atom_of_its_element": {"Sc 3d": 0.6, "Co 3d": 0.69, "Sn 5s": 0.016, "Sn 5p": 0.2, "Ge 4s": 0.042, "Ge 4p": 0.18}}, "structure": {"cell": {"a": 6.482, "c": 8.317}, "sites": [["Sc", "2a", 0, 0, 0], ["Co", "8i", 0.1708, 0.1708, 0.4113], ["Sn", "4c", 0, 0.5, 0], ["Ge", "8i", 0.1688, 0.1688, 0.7028]], "relaxed_in": "r²SCAN", "starting_structure": "a calculated one from the Open Quantum Materials Database"}, "ground_state": {"method": "r²SCAN", "program": "our DFT code", "energy_above_hull_meV_per_atom": 86, "magnetic_order": "none"}, "notes_on_the_results": {"notes": ["Within 1.5 eV of the Fermi level the density of states, per eV and atom and averaged over about 0.1 eV, is highest (2.08) at the lower end of that range. Within 1.5 eV of the Fermi level it is lowest (0.038) at −0.90 eV."]}, "run_times": {"this_property": ["Our DFT code, r²SCAN single point with density of states (11 atoms, 8×8×8 k-mesh, 14×14×14 k-mesh for the density of states): 51 s on 16 vCPUs (AMD EPYC)."]}}